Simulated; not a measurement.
{"subject": "A step of wet etching: the Si–O bond of Si(OSiH₃)₂(CH₃)–OSiH₃, attacked in water by OH⁻, with 3 further water molecules", "context": "The cluster is a free molecule that stands for one site of a low-k organosilicate, with no lattice to hold it. The etchant is met in TMAH, KOH and ammonia baths. Clusters and etchants are crossed systematically, so this needn't be a workable etch, and one step's rate isn't a film's etch rate.", "cluster_smiles": "C[Si:1](O[SiH3])(O[SiH3])[O:2][SiH3]", "etchant_smiles": "[OH-:3]", "numbered_atoms": "1 is the centre, 2 leaves it, and 3 or an atom like it attacks. Protons on N, O, S and halogens are free to move, so the names are of the starting forms.", "total_charge": -1, "method": {"search": "A learned potential (OrbMol-v2), with a correction for the solvent that we fitted to DFT, searched at random for the complexes, intermediates and saddles, with protons passing directly or by way of the other molecules. It kept only paths on which the named etchant breaks the named bond, though a water may bind the centre too, and which leave the cluster's other bonds whole. So an attack by another of the molecules, on another bond or on a capping group may be faster. Most of that search ran on a quicker network that we taught to copy the potential, which then refined the lowest. All structures are closed shells, so no path by way of radicals, or of the solid's own electrons and holes, was searched.", "structures_and_vibrations": "B3LYP-D4 in PySCF, in a C-PCM continuum of water with SMD's radii (but at least 2 Å for metals), then converged the lowest candidates, followed each saddle downhill to both its ends by relaxations in short steps, and gave the vibrations, by differences of its forces. Its basis is def2-SVP on H to F, and def2-TZVP on heavier atoms without the main groups' f functions, with diffuse functions on N, chalcogens and halogens. Every structure, vibration and energy here is from DFT or beyond. ", "energies": "Final energies are single points by PySCF, in the def2-TZVPD basis with density fitting, in SMD's continuum of water at 25 °C, with SMD18's radii for Br and I and at least 2 Å for each metal. Elements past Kr have def2's scalar-relativistic core potentials, and there is no other relativity, no spin–orbit coupling and no counterpoise correction. The second continuum is C-PCM, with 1.2 times the van der Waals radii (1.32 Å for H, and at least 2.4 Å for metals) and no surface tensions. The values in a vacuum are on the same structures. There most ions with two or more negative charges don't bind their last electrons, which only the basis holds in. CCSD(T) is a composite estimate of its basis limit in a vacuum, with ωB97M-V's solvation energy added: Hartree–Fock in quadruple zeta, MP2's correlation extrapolated from triple and quadruple zeta (both by PySCF), and Psi4's DLPNO-CCSD(T) less its local MP2 in triple zeta, with its normal cut-offs, but for a tight one on pairs and looser ones on triples. The bases are jun-cc-pV(n+d)Z for H, B to F and Al to Cl, cc-pwCVnZ for the d block, and aug-cc-pwCVnZ less its highest diffuse shell for the heavier p block, with core potentials from Cu on. The d block's outer cores and the heavier p block's d shells are correlated, and other cores are frozen. On 14 small reactions of ours, the local approximation was 0.014 eV (0.6% of their mean size) from canonical CCSD(T) on average, and at most 0.04 eV (3%), and bound every complex a little too weakly.", "charges_and_bond_orders": "Charges, Wiberg's bond orders (both in intrinsic atomic orbitals) and frontier levels are ωB97M-V's in SMD. Atoms are numbered by their lines in that point's own structure, and angles are in degrees.", "free_energies": "A free energy adds to each method's energy the zero-point and thermal terms of a rigid rotor and harmonic oscillator, with Grimme's free-rotor entropy for soft modes, at 1 mol/L. Each state is the lowest arrangement that was found for it, with no symmetry number or entropy of conformers, so values are for one bond. Changes of conformer and of hydrogen bonds, the moves of protons away from an intermediate's centre or within the reactants' and products' complexes, and a metal's uptake of water are all taken to be fast.", "barriers_and_rates": "The barrier is the largest rise in free energy along the path, from the separate reactants, their complex, or any intermediate that is reached before that rise's top. B3LYP-D4, with estimated thermal terms, judges which minima off the path are so reached. But where such a minimum seemed deep enough to raise the barrier, and its way in lay within about 30 kJ/mol of that top, ωB97M-V at 25 °C settles it for all methods. Every method's barrier is along the path that is lowest by ωB97M-V, which needn't be its own lowest. Rates are Eyring's, with no tunnelling or recrossing. The continuum is that of pure water at 25 °C at every temperature, which is a rough stand-in for a hot or concentrated bath, and its own entropy is counted in the energy. Bringing molecules together costs a gas's entropy here, so a barrier from the separate reactants probably grows too fast with temperature, by roughly 15 kJ/mol in 100 K, and these rates give no reliable activation energy."}, "known_errors": "These calculations missed their check against measurements, in every method. On 31 measured rates of molecules in water, ωB97M-V's barriers are 13 kJ/mol (17%) off on average, which is over a hundredfold in rate. It orders 49 of 53 clearly different pairs of molecules' rates rightly, but its differences are about as far off as the measured ones are large. Against 19 etch rates of Si, Ge and their compounds, each taken as one site's barrier, it's 27 kJ/mol (30%) off, and orders only 16 of 21 clear pairs rightly, so it doesn't predict selectivities. Its 22 activation energies are 30 kJ/mol (51%) too low on average. No molecule tested an oxidation, fluoride's attack on Si, or any bond of Si or Ge but Si–O, and nothing tested HfO₂, ZrO₂, a low-k film or any III–V compound but AlN. For Si–O bonds, ωB97M-V's barriers are 13 kJ/mol (19%) too high on average for four methylsiloxanes with H₃O⁺ and OH⁻, but 30 (30%) too low against six etch rates of silica. Water's own path also runs in such a bath, so a barrier above water's doesn't mean that this etchant slows the step. In our own tests, three new searches in place of the one, with an earlier and less thorough way of following them up, moved 102 barriers by 4 kJ/mol (6%) on average, 13 of them by over 10, and by at most 26. Converging and vibrating the structures again in a triple-zeta basis on every atom moved 21 smaller cases' barriers by 1.2 kJ/mol (1.4%) on average, and by at most 4. The forces leave out the grid's response. Adding it, on a finer grid, moved 34 structures' free energies by 0.3 kJ/mol on average (0.4% of a typical barrier), and by at most 3.", "separate_reactants": {"about": "The zero of every level is the cluster alone at 1 mol/L, and the etchant together with its waters at 1 mol/L, each in the continuum.", "cluster": {"centre": "Si2", "centre's_charge": 1.84, "centre's_neighbours": [{"atoms": "Si2–O7", "group": "O(Si), which leaves", "length_ang": 1.637, "bond_order": 0.72, "charge": -1.01, "hydrogen_bonds_accepted": 0}, {"atoms": "Si2–C1", "group": "CH₃", "length_ang": 1.834, "bond_order": 0.82, "charge": -0.93, "angle_from_the_leaving_atom": 111}, {"atoms": "Si2–O3", "group": "O(Si)", "length_ang": 1.637, "bond_order": 0.72, "charge": -1.01, "hydrogen_bonds_accepted": 0, "angle_from_the_leaving_atom": 108}, {"atoms": "Si2–O5", "group": "O(Si)", "length_ang": 1.637, "bond_order": 0.72, "charge": -1.01, "hydrogen_bonds_accepted": 0, "angle_from_the_leaving_atom": 108}], "highest_filled_eV": -10.901, "lowest_empty_eV": 0.839}, "etchant_with_its_waters": {"molecules": "OH⁻ + 3 H₂O", "highest_filled_eV": -9.85}}, "mechanism": "associative: the centre takes a new group, and the bond breaks afterwards", "lowest_path_found": [{"point": "the reactants' complex", "molecules": "Si₄CH₁₂O₃ + OH⁻ + 3 H₂O", "free_energy_at_25_C_kJ_per_mol": {"ωB97M-V": 41.9, "PBE0-D3(BJ)": 44.7, "r²SCAN-D4": 39.0, "LC-ωPBE-D3(BJ)": 46.9, "CCSD(T)": 45.6, "ωB97M-V in C-PCM": 47.2}, "energy_without_thermal_terms_by_ωB97M-V_kJ_per_mol": -30.9, "centre": "Si2", "centre's_charge": 1.83, "centre's_neighbours": [{"atoms": "Si2–O7", "group": "O(Si), which leaves", "length_ang": 1.637, "bond_order": 0.72, "charge": -1.0, "hydrogen_bonds_accepted": 1}, {"atoms": "Si2–C1", "group": "CH₃", "length_ang": 1.838, "bond_order": 0.81, "charge": -0.94, "angle_from_the_leaving_atom": 112}, {"atoms": "Si2–O3", "group": "O(Si)", "length_ang": 1.637, "bond_order": 0.72, "charge": -1.0, "hydrogen_bonds_accepted": 1, "angle_from_the_leaving_atom": 107}, {"atoms": "Si2–O5", "group": "O(Si)", "length_ang": 1.637, "bond_order": 0.72, "charge": -1.0, "hydrogen_bonds_accepted": 1, "angle_from_the_leaving_atom": 107}]}, {"point": "saddle 1", "what": "Between the two ends of its descents, Si2–O9 forms.", "unstable_mode_per_cm": "137i", "that_mode_mostly_changes": ["Si2–O9"], "free_energy_at_25_C_kJ_per_mol": {"ωB97M-V": 55.7, "PBE0-D3(BJ)": 65.1, "r²SCAN-D4": 55.1, "LC-ωPBE-D3(BJ)": 65.9, "CCSD(T)": 64.3, "ωB97M-V in C-PCM": 54.4}, "energy_without_thermal_terms_by_ωB97M-V_kJ_per_mol": -21.8, "centre": "Si2", "centre's_charge": 1.78, "centre's_neighbours": [{"atoms": "Si2–O7", "group": "O(Si), which leaves", "length_ang": 1.654, "bond_order": 0.7, "charge": -1.0, "hydrogen_bonds_accepted": 0}, {"atoms": "Si2–C1", "group": "CH₃", "length_ang": 1.854, "bond_order": 0.81, "charge": -0.9, "angle_from_the_leaving_atom": 121}, {"atoms": "Si2–O3", "group": "O(Si)", "length_ang": 1.651, "bond_order": 0.71, "charge": -1.01, "hydrogen_bonds_accepted": 0, "angle_from_the_leaving_atom": 114}, {"atoms": "Si2–O5", "group": "O(Si)", "length_ang": 1.698, "bond_order": 0.63, "charge": -1.03, "hydrogen_bonds_accepted": 0, "angle_from_the_leaving_atom": 97}, {"atoms": "Si2–O9", "group": "OH", "length_ang": 2.401, "bond_order": 0.19, "charge": -0.88, "hydrogen_bonds_accepted": 2, "angle_from_the_leaving_atom": 82}], "other_imaginary_modes_counted_as_real_per_cm": ["4i"]}, {"point": "intermediate 1", "what": "an adduct", "molecules": "Si₄CH₁₃O₄⁻ + 3 H₂O", "free_energy_at_25_C_kJ_per_mol": {"ωB97M-V": 23.5, "PBE0-D3(BJ)": 33.5, "r²SCAN-D4": 26.0, "LC-ωPBE-D3(BJ)": 32.5, "CCSD(T)": 28.0, "ωB97M-V in C-PCM": 20.9}, "energy_without_thermal_terms_by_ωB97M-V_kJ_per_mol": -63.2, "centre": "Si2", "centre's_charge": 1.76, "centre's_neighbours": [{"atoms": "Si2–O7", "group": "O(Si), which leaves", "length_ang": 1.835, "bond_order": 0.48, "charge": -1.01, "hydrogen_bonds_accepted": 1}, {"atoms": "Si2–C1", "group": "CH₃", "length_ang": 1.877, "bond_order": 0.76, "charge": -0.91, "angle_from_the_leaving_atom": 94}, {"atoms": "Si2–O3", "group": "O(Si)", "length_ang": 1.786, "bond_order": 0.52, "charge": -1.03, "hydrogen_bonds_accepted": 0, "angle_from_the_leaving_atom": 174}, {"atoms": "Si2–O5", "group": "O(Si)", "length_ang": 1.696, "bond_order": 0.64, "charge": -1.0, "hydrogen_bonds_accepted": 0, "angle_from_the_leaving_atom": 87}, {"atoms": "Si2–O12", "group": "OH", "length_ang": 1.706, "bond_order": 0.67, "charge": -0.87, "hydrogen_bonds_accepted": 1, "angle_from_the_leaving_atom": 88}]}, {"point": "saddle 2", "what": "Between the two ends of its descents, Si2–O7 breaks.", "unstable_mode_per_cm": "128i", "that_mode_mostly_changes": ["Si2–O7"], "free_energy_at_25_C_kJ_per_mol": {"ωB97M-V": 38.1, "PBE0-D3(BJ)": 48.4, "r²SCAN-D4": 39.5, "LC-ωPBE-D3(BJ)": 48.8, "CCSD(T)": 46.2, "ωB97M-V in C-PCM": 36.2}, "energy_without_thermal_terms_by_ωB97M-V_kJ_per_mol": -50.0, "centre": "Si2", "centre's_charge": 1.78, "centre's_neighbours": [{"atoms": "Si2–O7", "group": "O(Si), which leaves", "length_ang": 2.318, "bond_order": 0.2, "charge": -1.04, "hydrogen_bonds_accepted": 1}, {"atoms": "Si2–C1", "group": "CH₃", "length_ang": 1.858, "bond_order": 0.8, "charge": -0.91, "angle_from_the_leaving_atom": 86}, {"atoms": "Si2–O3", "group": "O(Si)", "length_ang": 1.667, "bond_order": 0.68, "charge": -1.0, "hydrogen_bonds_accepted": 1, "angle_from_the_leaving_atom": 80}, {"atoms": "Si2–O5", "group": "O(Si)", "length_ang": 1.689, "bond_order": 0.64, "charge": -1.03, "hydrogen_bonds_accepted": 0, "angle_from_the_leaving_atom": 170}, {"atoms": "Si2–O9", "group": "OH", "length_ang": 1.668, "bond_order": 0.72, "charge": -0.87, "hydrogen_bonds_accepted": 1, "angle_from_the_leaving_atom": 78}]}, {"point": "the products' complex", "molecules": "Si₃CH₉O₃⁻ + SiH₄O + 3 H₂O", "free_energy_at_25_C_kJ_per_mol": {"ωB97M-V": -3.4, "PBE0-D3(BJ)": -4.1, "r²SCAN-D4": -7.8, "LC-ωPBE-D3(BJ)": -0.2, "CCSD(T)": -1.6, "ωB97M-V in C-PCM": -4.5}, "energy_without_thermal_terms_by_ωB97M-V_kJ_per_mol": -73.7, "centre": "Si2", "centre's_charge": 1.79, "centre's_neighbours": [{"atoms": "Si2–O7", "group": "OH(Si), which leaves", "length_ang": 3.563, "bond_order": 0, "charge": -0.93, "hydrogen_bonds_accepted": 1}, {"atoms": "Si2–C1", "group": "CH₃", "length_ang": 1.851, "bond_order": 0.78, "charge": -0.93}, {"atoms": "Si2–O3", "group": "O(Si)", "length_ang": 1.659, "bond_order": 0.68, "charge": -1.01, "hydrogen_bonds_accepted": 0}, {"atoms": "Si2–O5", "group": "O(Si)", "length_ang": 1.662, "bond_order": 0.67, "charge": -1.02, "hydrogen_bonds_accepted": 0}, {"atoms": "Si2–O9", "group": "O", "length_ang": 1.6, "bond_order": 0.9, "charge": -1.01, "hydrogen_bonds_accepted": 3}]}], "barrier": {"at_25_C_kJ_per_mol": {"ωB97M-V": 55.7, "PBE0-D3(BJ)": 65.1, "r²SCAN-D4": 55.1, "LC-ωPBE-D3(BJ)": 65.9, "CCSD(T)": 64.3, "ωB97M-V in C-PCM": 54.4}, "range_over_the_methods_kJ_per_mol": 11.5, "that_range_as_percent_of_ωB97M-V's_barrier": 21, "by_ωB97M-V_it_runs": "from the separate reactants to saddle 1", "its_parts_by_ωB97M-V_kJ_per_mol": {"energy_in_a_vacuum": -91.0, "the_continuum": 69.3, "zero_point_energy": 15.9, "thermal_enthalpy": -5.1, "minus_T_times_entropy": 66.7}, "the_same_rise_by_the_structures'_B3LYP-D4_kJ_per_mol": 73.2}, "rates": [{"celsius": 25, "barrier_by_ωB97M-V_kJ_per_mol": 55.7, "log10_of_the_rate_per_second_with_1_mol_per_L_of_etchant": {"ωB97M-V": 3.0, "PBE0-D3(BJ)": 1.4, "r²SCAN-D4": 3.1, "LC-ωPBE-D3(BJ)": 1.2, "CCSD(T)": 1.5, "ωB97M-V in C-PCM": 3.3}, "log10_of_the_dilute_rate_constant_from_the_separate_reactants_by_ωB97M-V_L_per_mol_s": 3.0}, {"celsius": 80, "barrier_by_ωB97M-V_kJ_per_mol": 67.2, "log10_of_the_rate_per_second_with_1_mol_per_L_of_etchant": {"ωB97M-V": 2.9, "PBE0-D3(BJ)": 1.5, "r²SCAN-D4": 3.0, "LC-ωPBE-D3(BJ)": 1.4, "CCSD(T)": 1.6, "ωB97M-V in C-PCM": 3.1}}], "net_reaction": {"about": "That bond's reaction with the neutral reagent, between separate molecules in the continuum with no explicit water, each at 1 mol/L but for water, which is pure. Against eight measured equilibria, ωB97M-V's net reactions are 28 kJ/mol (109%) too favourable for the four in which HF replaces a borate's OH, and 6 (47%) off on average for the rest.", "smiles": "C[Si](O[SiH3])(O[SiH3])O[SiH3] + O >> C[Si](O)(O[SiH3])O[SiH3] + O[SiH3]", "free_energy_at_25_C_kJ_per_mol": {"ωB97M-V": 5.2, "PBE0-D3(BJ)": 6.6, "r²SCAN-D4": 4.5, "LC-ωPBE-D3(BJ)": 8.6, "CCSD(T)": 7.1, "ωB97M-V in C-PCM": 5.9}, "energy_without_thermal_terms_by_ωB97M-V_kJ_per_mol": 21.3}, "starts_in_the_search": 7975, "series": ["Si(OSiH₃)₂R–OSiH₃, in which what changes is the group R on the centre", "Si–OSiH₃, with OSiH₃ or CH₃ on the centre, in which what changes is the number of CH₃ groups on the centre", "Si(OSiH₃)₂(CH₃)–OSiH₃ with each etchant"], "structures_ang": {"the separate cluster": ["C -0.436 2.514 -1.015", "Si -0.142 0.832 -0.345", "O -1.552 0.116 0.077", "Si -2.288 -0.923 1.121", "O 0.814 0.897 0.982", "Si 1.932 0.108 1.898", "O 0.594 -0.116 -1.459", "Si 0.783 -1.652 -2.021", "H 0.515 2.979 -1.320", "H -0.908 3.155 -0.255", "H -1.099 2.469 -1.893", "H -1.984 -0.538 2.520", "H -1.806 -2.304 0.877", "H -3.748 -0.852 0.884", "H 2.375 1.025 2.972", "H 1.325 -1.108 2.493", "H 3.090 -0.284 1.059", "H -0.543 -2.267 -2.273", "H 1.557 -1.586 -3.281", "H 1.519 -2.465 -1.022"], "the reactants' complex": ["C 0.788 -0.921 2.753", "Si 0.310 -0.357 1.070", "O 0.172 -1.610 0.025", "Si -0.596 -3.062 -0.177", "O -1.129 0.424 1.077", "Si -1.909 1.707 1.775", "O 1.413 0.676 0.438", "Si 3.028 0.810 0.099", "O -0.062 2.751 -1.175", "O -2.619 -0.319 -1.428", "O -0.874 0.959 -2.901", "O 1.147 -0.688 -2.681", "H 1.764 -1.430 2.729", "H 0.860 -0.065 3.443", "H 0.039 -1.625 3.152", "H 0.222 -4.130 0.446", "H -0.725 -3.312 -1.628", "H -1.930 -3.024 0.465", "H -0.937 2.783 2.082", "H -2.935 2.190 0.827", "H -2.556 1.253 3.029", "H 3.576 -0.513 -0.280", "H 3.181 1.773 -1.012", "H 3.734 1.312 1.302", "H 0.436 2.191 -0.558", "H -2.240 -0.182 -0.546", "H -1.979 0.174 -2.040", "H -1.141 1.250 -3.785", "H -0.389 2.098 -1.878", "H 0.375 -0.046 -2.820", "H 0.974 -1.064 -1.803"], "saddle 1": ["C 0.381 0.805 -1.676", "Si -0.241 1.110 0.043", "O -1.824 0.795 0.389", "Si -2.904 -0.439 0.323", "O -0.319 2.806 0.048", "Si -0.068 3.923 1.216", "O 0.764 0.949 1.347", "Si 0.997 0.047 2.693", "O -0.086 -1.286 0.045", "O 1.805 -2.598 -2.967", "O 2.427 -1.790 -0.372", "O -0.794 -2.749 -1.973", "H 0.345 1.732 -2.266", "H 1.424 0.456 -1.647", "H -0.208 0.032 -2.188", "H -4.228 0.164 0.623", "H -2.974 -1.048 -1.026", "H -2.646 -1.485 1.341", "H 1.378 4.095 1.512", "H -0.761 3.566 2.483", "H -0.603 5.222 0.737", "H -0.233 -0.695 3.067", "H 1.349 0.971 3.800", "H 2.110 -0.913 2.510", "H -0.364 -1.737 0.854", "H 2.166 -2.290 -2.103", "H 0.843 -2.676 -2.768", "H 2.899 -0.948 -0.291", "H 1.449 -1.568 -0.167", "H -0.563 -2.158 -1.168", "H -1.521 -2.292 -2.420"], "intermediate 1": ["C -1.538 -0.430 0.694", "Si 0.032 0.448 0.159", "O -0.893 1.704 -0.712", "Si -0.664 2.552 -2.077", "O 0.684 1.618 1.198", "Si 0.254 3.158 1.552", "O 1.139 -0.763 0.980", "Si 2.118 -0.492 2.258", "O -0.855 -1.336 -3.090", "O -1.447 -3.441 -1.326", "O 0.863 -3.268 0.106", "O 0.802 0.053 -1.311", "H -2.147 0.263 1.299", "H -2.145 -0.693 -0.187", "H -1.363 -1.341 1.284", "H -1.548 3.751 -2.050", "H -1.011 1.778 -3.301", "H 0.735 3.038 -2.244", "H -1.175 3.266 1.943", "H 0.515 4.100 0.434", "H 1.086 3.582 2.707", "H 3.226 0.460 1.981", "H 2.751 -1.799 2.602", "H 1.399 -0.032 3.476", "H -1.100 -2.091 -2.510", "H -0.635 -3.391 -0.759", "H -2.165 -3.128 -0.757", "H 0.971 -2.342 0.464", "H 0.878 -3.845 0.884", "H -0.278 -0.785 -2.516", "H 1.509 -0.595 -1.180"], "saddle 2": ["C 1.708 1.990 0.229", "Si 1.036 0.295 -0.123", "O 0.118 -0.399 1.082", "Si -1.063 0.213 2.067", "O 2.391 -0.702 0.032", "Si 2.831 -1.904 1.047", "O -0.997 1.344 -0.497", "Si -1.438 2.880 -0.686", "O 0.725 -0.110 -1.712", "O -2.605 -0.585 -1.300", "O 0.575 -2.853 -2.248", "O -1.302 -2.716 -0.130", "H 2.768 1.934 0.523", "H 1.636 2.632 -0.663", "H 1.151 2.482 1.040", "H -0.924 -0.548 3.339", "H -2.431 -0.030 1.565", "H -0.859 1.644 2.379", "H 1.890 -3.053 0.994", "H 4.176 -2.379 0.638", "H 2.908 -1.432 2.455", "H -0.694 3.578 -1.783", "H -2.890 2.998 -1.031", "H -1.233 3.715 0.538", "H -0.073 0.361 -2.004", "H -2.035 0.178 -0.970", "H -3.480 -0.433 -0.914", "H -0.096 -3.002 -1.548", "H 0.728 -1.886 -2.171", "H -0.676 -2.208 0.416", "H -1.841 -2.006 -0.561"], "the products' complex": ["C 0.614 2.415 1.770", "Si 0.127 0.842 0.924", "O 1.059 -0.375 1.559", "Si 1.703 -1.857 1.284", "O -1.436 0.467 1.349", "Si -2.325 -0.219 2.545", "O -1.079 -0.868 -1.960", "Si -1.989 -1.948 -1.115", "O 0.236 0.884 -0.671", "O 1.289 -1.541 -3.339", "O -0.385 3.119 -1.981", "O 2.583 0.438 -1.814", "H 1.663 2.670 1.549", "H -0.020 3.249 1.429", "H 0.505 2.326 2.863", "H 3.109 -1.861 1.757", "H 0.940 -2.883 2.037", "H 1.674 -2.196 -0.159", "H -1.990 -1.657 2.692", "H -3.758 -0.084 2.196", "H -2.071 0.464 3.840", "H -3.240 -1.339 -0.591", "H -1.238 -2.515 0.035", "H -2.348 -3.045 -2.047", "H -0.565 -0.143 -1.432", "H 0.408 -1.405 -2.929", "H 1.845 -0.873 -2.879", "H -0.143 2.294 -1.471", "H 0.313 3.755 -1.764", "H 2.805 1.234 -2.319", "H 1.713 0.651 -1.360"]}, "run_times": ["search by a learned potential (OrbMol-v2) plus a model of solvation (31 atoms): 799 s on 32 vCPUs (AMD EPYC).", "convergence of saddles, with the descents to their ends, by B3LYP-D4 in C-PCM water, in PySCF, 2 runs (31 atoms): 734 to 1,099 s each on 16 vCPUs (AMD EPYC).", "relaxation of the lowest candidates by B3LYP-D4 in C-PCM water, in PySCF, 3 runs (31 atoms): 484 to 951 s each on 16 vCPUs (AMD EPYC).", "vibrations by B3LYP-D4 in C-PCM water, in PySCF, 5 runs (31 atoms): 756 to 1,077 s each on 32 vCPUs (AMD EPYC, Intel Xeon).", "search by a learned potential (OrbMol-v2) plus a model of solvation, 3 runs (11 to 20 atoms): 240 to 353 s each on 16 vCPUs (AMD EPYC).", "relaxation of the lowest candidates by B3LYP-D4 in C-PCM water, in PySCF, 2 runs (17 to 20 atoms): 146 to 205 s each on 8 vCPUs (AMD EPYC).", "vibrations by B3LYP-D4 in C-PCM water, in PySCF, 2 runs (17 to 20 atoms): 178 to 328 s each on 16 vCPUs (AMD EPYC).", "relaxation of the lowest candidates by B3LYP-D4 in C-PCM water, in PySCF, 3 runs (3 to 11 atoms): 17 to 108 s each on 4 vCPUs (AMD EPYC).", "vibrations by B3LYP-D4 in C-PCM water, in PySCF, 3 runs (3 to 11 atoms): 7 to 101 s each on 4 vCPUs (AMD EPYC).", "search by a learned potential (OrbMol-v2) plus a model of solvation, 2 runs (3 to 6 atoms): 10 to 18 s each on 4 vCPUs (AMD EPYC).", "def2-TZVPD single points in PySCF, in four functionals in SMD water, and in ωB97M-V also in C-PCM and a vacuum, 5 runs (31 atoms): 618 to 705 s each on 8 vCPUs (AMD EPYC, Intel Xeon).", "def2-TZVPD single points in PySCF, in four functionals in SMD water, and in ωB97M-V also in C-PCM and a vacuum, 5 runs (3 to 20 atoms): 18 to 327 s each on 4 vCPUs (AMD EPYC)."]}